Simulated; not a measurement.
{"formula": "Zn2ICl3", "space_group": "Pmm2", "property": "relaxed structure and formation energy", "method": {"name": "r²SCAN+rVV10", "program": "dft", "known_error": "On layered crystals in our tests, it missed measured formation enthalpies by 0.08 eV per atom and volumes by 1.9% on average. Its competing phases and elements may have used any of our builds. Put on one zero, their energies agreed within 0.13 meV per atom in nine of ten, but about one magnetic run in fifty ended in another state."}, "notes": ["The values with spin–orbit coupling rest on a further run, with no atom moved. All the others leave it out.", "The hull is built from a list of measured and predicted phases of these elements, in the same method. Most of those were relaxed by a learned potential and then loosely by DFT, which in a few left the potential's cell as it was.", "A label such as Zn1 counts that element's sites, in the structure's order.", "The formation energy is relative to hcp Zn, solid I₂ and Cl₂ molecules.", "Our list of phases has no other structure of this formula, so none was compared.", "The gap of a halide in r²SCAN+rVV10 is typically 25 to 35% too narrow, by our tests."], "values": {"formation_energy_eV_per_atom": -1.203, "energy_above_hull_meV_per_atom": 33, "cohesive_energy_eV_per_atom": 2.66, "band_gap_eV": 2.1, "gap_is_direct": false, "least_direct_gap_eV": 2.46, "density_g_per_cm3": 3.82, "volume_Å3_per_atom": 26.4, "magnetic_order": "none", "formation_energy_with_spin_orbit_eV_per_atom": -1.198, "band_gap_with_spin_orbit_eV": 2.08, "least_direct_gap_with_spin_orbit_eV": 2.35, "dimensions_of_bonding": 2, "is_polar": true, "nearest_neighbours_Å": {"Zn–Cl": 2.28, "Zn–I": 2.58}, "neighbours": {"Zn1": "2 Cl at 2.30 Å (111° apart) and 2 I at 2.58 Å [ZnCl₂I₂ tetrahedron, angles 98 to 112°]", "Zn2": "4 Cl (2 at 2.28 and 2 at 2.31 Å) [ZnCl₄ tetrahedron, angles 107 to 115°]", "I": "2 Zn at 2.58 Å (98° apart)", "Cl1": "2 Zn at 2.28 Å (112° apart)", "Cl2": "2 Zn at 2.30 Å (111° apart)", "Cl3": "2 Zn at 2.31 Å (115° apart)"}, "shortest_distances_of_other_pairs_Å": {"Zn–Zn": 3.79}, "lowest_mixture_of_other_formulas": [{"formula": "ZnCl2", "space_group": "P4_2/nmc", "share_of_atoms": 0.75, "formation_energy_eV_per_atom": -1.424, "structure_is_from": "the Materials Project"}, {"formula": "ZnI2", "space_group": "I4_1/acd", "share_of_atoms": 0.25, "formation_energy_eV_per_atom": -0.673, "structure_is_from": "the Materials Project"}], "energy_above_that_mixture_meV_per_atom": 33}, "structure": {"cell": {"a": 3.79, "b": 3.9, "c": 10.717}, "sites": [["Zn", "1a", 0, 0, 0], ["Zn", "1d", 0.5, 0.5, 0.4624], ["I", "1b", 0, 0.5, 0.8429], ["Cl", "1b", 0, 0.5, 0.3438], ["Cl", "1c", 0.5, 0, 0.122], ["Cl", "1c", 0.5, 0, 0.5778]], "relaxed_in": "r²SCAN+rVV10", "before_relaxation": {"source": "a calculated one from the Open Quantum Materials Database", "space_group": "Pmm2", "cell": {"a": 3.815, "b": 3.948, "c": 11.824}, "sites": [["Zn", "1a", 0, 0, 0], ["Zn", "1d", 0.5, 0.5, 0.4899], ["I", "1b", 0, 0.5, 0.8572], ["Cl", "1b", 0, 0.5, 0.3805], ["Cl", "1c", 0.5, 0, 0.1129], ["Cl", "1c", 0.5, 0, 0.5955]]}}, "notes_on_the_results": {"notes": ["DFT reaches this structure both by itself and after a learned potential has taken the relaxation's first steps. No distortion of lower symmetry was looked for, except any that an order of spins or orbitals brings, so the crystal may be unstable against one.", "Through its 2 I and 2 Cl, Zn1 shares corners with 4 Zn (Zn–Cl/I–Zn 98 to 111°). Through its 4 Cl, Zn2 shares corners with 4 Zn (Zn–Cl–Zn 112 to 115°).", "The strongest bonds, judged by their lengths, form layers, and the shortest contact between those is Cl–Cl at 3.61 Å.", "No moments survive from a start with parallel spins.", "The band gap is indirect, from the zone-boundary point k = (0, 0.5, 0) to Γ. The least direct gap lies at Γ. Here k is in the reciprocal axes of the conventional cell."]}, "run_times": {"relaxation_and_ground_state": ["The learned potential PET-MAD, first guess at the structure, which DFT may not use (6 atoms): 14 s on 4 vCPUs (AMD EPYC).", "r²SCAN+rVV10 single point, 3 runs (6 atoms): from 5 s (36 k-points) to 8 s (50 k-points, spin-polarised) on 4 vCPUs (AMD EPYC), summing to 19 s.", "r²SCAN+rVV10 relaxation, 3 runs (6 atoms): from 7 s (36 k-points, 5 steps) to 11 s (50 k-points, 7 steps) on 4 vCPUs (AMD EPYC), summing to 26 s.", "r²SCAN+rVV10 relaxation (6 atoms, 240 k-points, 2 steps): 6 s on 16 vCPUs (Intel Xeon).", "r²SCAN+rVV10 single point with band energies, 3 runs (6 atoms, 60 k-points): from 5 s (bands at 18 k-points) to 12 s (bands at 103 k-points) on 4 vCPUs, summing to 23 s.", "r²SCAN+rVV10+SOC single point with band energies (6 atoms, 36 k-points, bands at 12 k-points): 11 s on 4 vCPUs (AMD EPYC).", "Together these used 7.8 vCPU-minutes."]}}